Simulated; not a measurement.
{"formula": "Ca2MgIn5", "space_group": "I4/mmm", "property": "orbital make-up of the electronic states", "method": {"name": "r²SCAN, with Löwdin's projections of the states", "program": "our DFT code", "known_error": "In our tests on 61 crystals, our DFT code and VASP agreed within 0.05 eV on a centre and 1 point on a share nine times in ten, but another choice of orbitals often changes a share by 10 to 60% of itself, and typically moves a centre by 0.1 eV, or by 0.3 for an early metal's d and 0.7 for a metal's p."}, "notes": ["Our DFT code projects the states on free atoms' orbitals, made orthogonal by Löwdin's method, and our own script averages over energy, so counts and shares are approximate.", "A shell's centre is the mean energy of the middle 80% of its filled states, over all its element's atoms, and its marks are the means around their 10% and 90% points. Its count includes its share of the bonds, so a formally empty shell has one too.", "Energies are from the Fermi level, and states are counted down to −17 eV. A shell may have gaps between its marks, so its centre is a mean and needn't be a level. Weight in a distant band can pull a mark far out, and the centre too.", "Densities of states are of both spins, and are converged to about 5%, except beside narrow peaks and in dips. Those at the Fermi level are averaged over about 0.1 eV, so beside a steep edge they take in its tail.", "The rest of the states lies in shells that aren't named, such as most elements' outer s, or in no orbital, as between the atoms. Most metals' empty p shells aren't projected on, so their neighbours' counts and shares take in part of that weight.", "The empty d shell of Ca is projected on for the shares, and not for the counts.", "The d shell of Ca is wide enough to take in part of the neighbours' states, so its weight at the Fermi level can be too high.", "These states are calculated without spin–orbit coupling, which would split In 5p."], "structure": {"cell": {"a": 6.628, "c": 9.218}, "sites": [["Ca", "4c", 0, 0.5, 0], ["Mg", "2a", 0, 0, 0], ["In", "2b", 0, 0, 0.5], ["In", "8f", 0.25, 0.25, 0.25]], "relaxed_in": "r²SCAN", "starting_structure": "a calculated one from the Alexandria database"}, "values": {"filled_shells": {"In 5s": {"electrons_per_atom": 1.3, "centre_eV": -5.14, "lower_mark_eV": -7.9, "upper_mark_eV": -1.7}, "In 5p": {"electrons_per_atom": 2.4, "centre_eV": -2.45, "lower_mark_eV": -6.4, "upper_mark_eV": -0.4}}, "states_at_the_fermi_level_per_eV_per_atom": 0.4, "mean_states_per_eV_per_atom_in_ranges_from_the_fermi_level": {"−1.5 to 0 eV": 0.5, "−0.3 to 0 eV": 0.43, "0 to 0.3 eV": 0.37, "0 to 1.5 eV": 0.42}, "shares_at_the_fermi_level_percent": {"In 5p": 55, "Ca 3d": 28, "In 5s": 10, "the rest": 7}, "states_at_the_fermi_level_per_eV_per_atom_of_its_element": {"Ca 3d": 0.45, "In 5s": 0.063, "In 5p": 0.35}}, "ground_state": {"method": "r²SCAN", "program": "our DFT code", "energy_above_hull_meV_per_atom": 85, "magnetic_order": "none"}, "notes_on_the_results": {"notes": ["Within 1.5 eV of the Fermi level the density of states, per eV and atom and averaged over about 0.1 eV, is highest (0.55) at −1.10 eV. Within 1.5 eV of the Fermi level it is lowest (0.35) at +0.30 eV."]}, "run_times": {"this_property": ["Our DFT code, r²SCAN single point with density of states, 2 runs (8 atoms, 8×8×8 k-mesh, 14×14×14 k-mesh for the density of states): 19 s each on 16 vCPUs (AMD EPYC).", "Of these, the runs added for the analysis of the shells (methods run: r²SCAN) used 5.1 vCPU-minutes.", "Of these, the runs added for the analysis of the Fermi level (methods run: r²SCAN) used 5.1 vCPU-minutes.", "A calculation may also rest on runs that weren't added for it."]}}